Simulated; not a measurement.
{"what": "the Si 2p and O 1s XPS lines at a defect", "defect": "a dangling bond on Si, backed by three Si", "place": "0.6 Å into the Si from interface 2, the lower (001) face of Si under Al₂O₃", "stack": "Al₂O₃ on Si(001)", "series": ["XPS lines: the dangling bonds of one stack, in a stack of Al₂O₃ on Si(001)"], "model": "The clean cell has 255 atoms and is 10.9 × 10.9 Å in the plane. It repeats 17 Å of Si and 15 Å of amorphous Al₂O₃, with no vacuum. The cell is a periodic stack of 17 Å of Si(001), at its own r²SCAN lattice in the plane, and 15 Å of amorphous Al₂O₃, of about 3.2 g/cm³. The channel's two faces have 24 Si–O and 4 Si–H bonds, and 2 Si–Si between their own atoms. The film has just enough oxygen to close every shell. The learned potentials NEP89 and PET-MAD melted the film and cooled it over about 110 ps, with restraints that kept the faces' chosen bonds, the layers and a small dipole, and kept it from crystallising. It was chosen from several such quenches for a clean gap and a weak field in the channel, in r²SCAN. r²SCAN made and undid 12 defects in it, to let it settle, and relaxed its atoms and its period. A real interface has many local structures, and this is only one model. The disorder of so small a cell leaves a built-in field of about 0.7 V/nm in the film, in HSE06, which shifts its levels with depth.", "method": "XPS binding energies by ΔSCF in VASP 6.6.1, with plane waves to 420 eV and PAW potentials, in the screened hybrid HSE06, the meta-GGA r²SCAN and the GGA PBEsol, each self-consistent. A binding energy is the total energy with one core electron taken from one atom, less the ground state's, with the atoms held. The valence electrons relax about the hole. The hole is spherical and has no spin, and the other core electrons are frozen, so there are no multiplets, spin–orbit splittings, satellites or widths. The structures were relaxed beforehand in our DFT code's HSE06. The runs have the one k-point (¼, ¼, ¼). The electron leaves the cell, and the hole's periodic images are removed by this study's own solution of Komsa and Pasquarello's model, with the layers' calculated optical permittivities. That leaves a lone hole at its nearest interface, with the thick layer on each side going on for ever, and with any layer of under 8.5 Å between them as it is. No layer has free carriers. The defect has the lowest form that a search found near its site, from starts that were built by rule or proposed by learned potentials. It's named as it was built, and its bonds show what it became. Only a few of the added and near atoms have a hole. Most near ones were picked for a bond to an added atom or for the largest change of their potential in our DFT code, so they aren't typical. Each charge has the spin that a search for lower electronic states found in our DFT code, and keeps it with the hole. Of the charges that stayed at the defect, those given are up to three that HSE06 has lowest as the Fermi level crosses the gap of Si, with the one at its top, and the neutral one of a bare O vacancy. None under −4 was tried, and those over +4 only for some impurities and added protons. The defect's own images are removed by that model too, with static permittivities, and its cell is lined up with the clean stack at the far atoms. The PAW files are Al_GW, H, O and Si_GW. VASP's warning from BRMIX comes once, as a charged cell's run starts from neutral atoms' densities, and is harmless there. Where mixing didn't settle, a run went on by direct minimisation, and any error from FEXCP is that first try's.", "known_errors": "Against measurements, this study's HSE06 values (r²SCAN's at metals) were off on average by 0.32 eV (28.4%) in 55 shifts of atoms at interfaces or defects (with the right sign in 50 of the 51 of 0.3 eV or more), 0.33 eV (12.1%) in 16 shifts between layers (with the right sign in 16 of the 16 of 0.3 eV or more) and 0.42 eV (42% of a typical shift of 1 eV) in 38 lines counted from another element's or from a metal's Fermi level. Our marks are 25% with nine right signs in ten for each of the first two groups, and 0.5 eV for the third. By those, the first misses. Without GeO₂'s values, whose miss led us to change Ge's PAW file, the first group was 0.29 eV (26.6%) off, and the first misses. 49 more measured values have no calculated one. A measured peak's assignment to a bonding is itself often inferred, and some were measured on another shell, as Ga's and Ge's 3d. Of the shifts in the first two groups, Si's 36 were 0.20 eV (10.8%) off; O's 12 were 0.50 eV (32.1%) off. As a test of the frozen core, HSE06's shifts between gas molecules were set against all-electron ΔSCF in PySCF: Si 2p was, on average over 5 shifts, 0.26 eV (12%) too large; O 1s was, on average over 15 shifts, 0.02 eV (1%) off. In r²SCAN, a cell of twice the area moved six shifts in three clean stacks by up to 0.04 eV (4% of a shift of 1 eV), and a 4 × 4 mesh of k-points by up to 0.01. A shift between two layers includes this model's interface dipole. Its error can only be judged from the band offsets, which have the functional's own error too. In our DFT code's HSE06 its barrier for holes from Si into amorphous Al₂O₃, as a mean over its interfaces, is 0.44 eV (14%) under the median of 4 laboratories' measurements, which span 0.8 eV. Over this study's defects the size checks average 0.02, 0.03 and 0.07 eV at charges 0, ±1 and ±2 (about 9, 3 and 6% of the initial-state changes), though far-reaching forms have none. At ±3 and ±4, where few have one, the correction for the defect's images averages 0.4 eV (25%). No higher charge has one, so those are the least sure. ", "notes": ["The Fermi levels given are this cell's. With the changes of HSE06's energies in a cell of twice the area, another charge is the lowest over 2% of the gap, and charge +1 is never the lowest.", "An unpaired electron splits the lines of the atoms that it lies on, and the values are of the mean.", "No value is given where it wasn't run, as r²SCAN's hole had drawn electrons into an empty level. That is so in HSE06 for Si8 in charge +1 and Si8 in charge 0.", "No value is given where the hole pulls an empty level under the filled ones, and draws electrons into it, which sudden photoemission need not do. That is so in r²SCAN and PBEsol for Si8 in charge +1, O123 in charge +1 and Si8 in charge 0."], "conventions": "A shift is positive where the binding energy is higher, and counts from a layer's mean line in the clean stack: Si 2p from that of the Si and O 1s from that of the amorphous Al₂O₃. A mean line is that of the layer's regular inner atoms, with their mean initial state and the mean screening of up to three of them. A shift's initial-state part is that of the core's Kohn–Sham level in the ground state, and its final-state part is the rest, which comes from how the hole is screened. Each binding energy is calculated as a difference from the same line in a gas, and put on an absolute scale by the measured Si 2p at 107.3 eV in SiH₄ (as given in Ozaki, arXiv:1607.05544, 2016) and O 1s at 539.9 eV in H₂O (as given in Huang, J. Chem. Theory Comput., 20, 7990, 2024). A shift uses no measured value. The valence edge of Si is its bulk's, at the layer's middle in the clean stack, in each functional's own bands, and a crystal's includes spin–orbit coupling. Its distance from this cell's last filled level is our DFT code's, with r²SCAN's for PBEsol. A measurement from the Fermi level is higher by that level's height over the edge. An IAO charge is an atom's charge in our DFT code's intrinsic atomic orbitals, in HSE06, without the hole. Atoms keep their numbers in the clean stack. A depth counts from the plane that divides two layers, which an interface's own atoms can lie on either side of. Interface 1 is the upper (001) face of Si under Al₂O₃. Interface 2 is the lower (001) face of Si under Al₂O₃. Added atoms follow the last. A change is an atom's binding energy with the defect, less its own in the clean stack. Places in Å count from the defect's centre, with z across the layers. A size check is what a cell of twice the area, relaxed again, would add to a line's initial-state part, going by the potential at that atom in our DFT code's HSE06. The values don't include it.", "mean_lines_of_the_clean_stack": [{"line": "Si 2p", "layer": "Si", "inner_atoms": 72, "of_which_a_hole_counts_in_the_mean": 1, "shift_eV": "the zero", "Si 2p binding energy from the valence edge of Si, eV": {"HSE06": 99.17, "r²SCAN": 99.29, "PBEsol": 99.62}, "standard_deviation_of_their_initial_state_shifts_in_PBEsol_eV": 0.08, "slope_of_the_layer's_initial_state_shifts_along_z_in_PBEsol_eV_per_nm": 0.03, "part of the line that is screening by the other layers, in the continuum model, eV": 0.02}, {"line": "O 1s", "layer": "amorphous Al₂O₃", "inner_atoms": 62, "of_which_a_hole_counts_in_the_mean": 3, "shift_eV": "the zero", "O 1s binding energy from the valence edge of Si, eV": {"HSE06": 531.23, "r²SCAN": 531.54, "PBEsol": 531.76}, "standard_deviation_of_their_initial_state_shifts_in_PBEsol_eV": 0.49, "slope_of_the_layer's_initial_state_shifts_along_z_in_PBEsol_eV_per_nm": 0.68, "part of the line that is screening by the other layers, in the continuum model, eV": -0.12}], "the_same_atoms_in_the_clean_stack": [{"atom": "Si8", "place": "0.6 Å into the Si from interface 2", "bonds_angstrom": {"H126": 1.493, "Si16": 2.344, "Si15": 2.344, "Si5": 2.402}, "iao_charge": 0.07, "Si 2p shift, eV": {"HSE06": 0.07, "r²SCAN": 0.09, "PBEsol": 0.03}, "parts_of_PBEsol's_shift_eV": {"initial_state": -0.16, "final_state": 0.19}}, {"atom": "O123", "place": "1.2 Å into the amorphous Al₂O₃ from interface 2", "bonds_angstrom": {"Si5": 1.614, "Al160": 1.744}, "bond_angles_degrees": [168], "iao_charge": -0.91, "O 1s shift, eV": {"HSE06": -1.05, "r²SCAN": -1.05, "PBEsol": -1.04}, "parts_of_PBEsol's_shift_eV": {"initial_state": -0.35, "final_state": -0.69}}], "with_the_defect": [{"charge": "+1", "net_spin_moment_mu_B": 0, "Fermi levels at which our DFT code's HSE06 has it lowest of the charges that stayed at the defect, in eV over the valence edge of Si where that layer comes nearest, in a gap of 1.13 eV": [0.0, 0.02], "place": "1.0 Å into the Si from interface 2", "atoms_with_a_hole": [{"atom": "Si8", "which": "0.0 Å from the defect's centre", "place": "1.0 Å into the Si from interface 2", "bonds_angstrom": {"Si15": 2.282, "Si16": 2.298, "Si5": 2.398}, "bond_angles_degrees": [115, 116, 121], "iao_charge": 0.21, "size_check_eV": 0.0}, {"atom": "O123", "which": "3.3 Å from the defect's centre", "place": "1.2 Å into the amorphous Al₂O₃ from interface 2", "bonds_angstrom": {"Si5": 1.601, "Al160": 1.761}, "bond_angles_degrees": [175], "iao_charge": -0.9, "O 1s shift, eV": {"HSE06": -0.62}, "change_eV": {"HSE06": 0.43}, "size_check_eV": 0.0}], "near_atoms_angstrom": {"Si8": [0.0, 0.0, 0.0], "Si15": [-0.8, -2.0, 0.74], "Si16": [1.99, 0.84, 0.78], "Si5": [-1.66, 1.62, -0.61], "Si23": [-2.05, -0.57, 2.24], "Si22": [0.59, 2.15, 2.22], "O123": [-1.85, 1.65, -2.2], "Si13": [-0.73, 3.38, 0.71], "Si12": [-3.33, 0.81, 0.87], "Si31": [-0.7, 0.77, 3.6], "Si7": [-2.54, -2.97, -0.63], "Si24": [0.63, -3.32, 2.08], "Si19": [3.36, -0.59, 2.08], "Si1": [3.12, 2.5, -0.48], "O118": [-3.58, -1.78, -1.01], "Si32": [1.97, -1.93, 3.45], "O117": [2.14, 3.7, -1.15]}, "PBEsol's initial-state changes of the near atoms' lines, with no hole, eV": {"Si8 2p": 1.22, "Si15 2p": 0.58, "Si16 2p": 0.53, "Si5 2p": 0.48, "Si23 2p": 0.56, "Si22 2p": 0.5, "O123 1s": 0.42, "Si13 2p": 0.36, "Si12 2p": 0.37, "Si31 2p": 0.31, "Si7 2p": 0.43, "Si24 2p": 0.3, "Si19 2p": 0.3, "Si1 2p": 0.37, "O118 1s": 0.39, "Si32 2p": 0.27, "O117 1s": 0.21}}, {"charge": "0", "net_spin_moment_mu_B": 1, "hirshfeld_spins_in_dft's_HSE06": {"Si8": 0.58}, "Fermi levels at which our DFT code's HSE06 has it lowest of the charges that stayed at the defect, in eV over the valence edge of Si where that layer comes nearest, in a gap of 1.13 eV": [0.02, 0.76], "place": "0.6 Å into the Si from interface 2", "atoms_with_a_hole": [{"atom": "Si8", "which": "0.0 Å from the defect's centre", "place": "0.6 Å into the Si from interface 2", "bonds_angstrom": {"Si16": 2.33, "Si15": 2.331, "Si5": 2.393}, "bond_angles_degrees": [108, 109, 112], "iao_charge": -0.06, "size_check_eV": 0.0}, {"atom": "O123", "which": "3.3 Å from the defect's centre", "place": "1.2 Å into the amorphous Al₂O₃ from interface 2", "bonds_angstrom": {"Si5": 1.612, "Al160": 1.744}, "bond_angles_degrees": [168], "iao_charge": -0.91, "O 1s shift, eV": {"HSE06": -1.07, "r²SCAN": -1.07, "PBEsol": -1.07}, "parts_of_PBEsol's_shift_eV": {"initial_state": -0.36, "final_state": -0.71}, "change_eV": {"HSE06": -0.01, "r²SCAN": -0.03, "PBEsol": -0.04}, "parts_of_PBEsol's_change_eV": {"initial_state": -0.02, "final_state": -0.02}, "size_check_eV": 0.0}], "near_atoms_angstrom": {"Si8": [0.0, 0.0, 0.0], "Si16": [1.8, 0.92, 1.16], "Si15": [-0.92, -1.83, 1.12], "Si5": [-1.72, 1.65, -0.23], "O123": [-2.05, 1.81, -1.79], "Si23": [-2.18, -0.51, 2.64], "Si22": [0.49, 2.24, 2.62], "Si13": [-0.85, 3.44, 1.11], "Si12": [-3.41, 0.89, 1.27], "Si7": [-2.61, -2.87, -0.2], "Si1": [2.99, 2.56, -0.05], "Si24": [0.49, -3.2, 2.45], "Si19": [3.21, -0.47, 2.45], "O118": [-3.69, -1.7, -0.6], "Si31": [-0.83, 0.86, 3.97], "O121": [2.54, -3.09, -1.47], "O117": [2.03, 3.79, -0.76]}, "PBEsol's initial-state changes of the near atoms' lines, with no hole, eV": {"Si8 2p": 0.14, "Si16 2p": 0.04, "Si15 2p": 0.05, "Si5 2p": 0.01, "O123 1s": -0.02, "Si23 2p": 0.05, "Si22 2p": 0.04, "Si13 2p": 0.01, "Si12 2p": 0.01, "Si7 2p": 0.01, "Si1 2p": 0.0, "Si24 2p": 0.01, "Si19 2p": 0.0, "O118 1s": 0.01, "Si31 2p": 0.0, "O121 1s": 0.0, "O117 1s": 0.0}}, {"charge": "−1", "net_spin_moment_mu_B": 0, "Fermi levels at which our DFT code's HSE06 has it lowest of the charges that stayed at the defect, in eV over the valence edge of Si where that layer comes nearest, in a gap of 1.13 eV": [0.76, 1.13], "place": "0.2 Å into the Si from interface 2", "atoms_with_a_hole": [{"atom": "Si8", "which": "0.0 Å from the defect's centre", "place": "0.2 Å into the Si from interface 2", "bonds_angstrom": {"Si16": 2.377, "Si15": 2.383, "Si5": 2.426}, "bond_angles_degrees": [97, 99, 99], "iao_charge": -0.32, "Si 2p shift, eV": {"HSE06": -1.36, "r²SCAN": -1.32, "PBEsol": -1.16}, "parts_of_PBEsol's_shift_eV": {"initial_state": -1.11, "final_state": -0.05}, "change_eV": {"HSE06": -1.44, "r²SCAN": -1.41, "PBEsol": -1.2}, "parts_of_PBEsol's_change_eV": {"initial_state": -0.95, "final_state": -0.25}, "size_check_eV": -0.01}, {"atom": "O123", "which": "3.3 Å from the defect's centre", "place": "1.2 Å into the amorphous Al₂O₃ from interface 2", "bonds_angstrom": {"Si5": 1.627, "Al160": 1.731}, "bond_angles_degrees": [161], "iao_charge": -0.91, "O 1s shift, eV": {"HSE06": -1.59, "r²SCAN": -1.57, "PBEsol": -1.48}, "parts_of_PBEsol's_shift_eV": {"initial_state": -0.78, "final_state": -0.7}, "change_eV": {"HSE06": -0.54, "r²SCAN": -0.52, "PBEsol": -0.45}, "parts_of_PBEsol's_change_eV": {"initial_state": -0.43, "final_state": -0.02}, "size_check_eV": -0.02}], "near_atoms_angstrom": {"Si8": [0.0, 0.0, 0.0], "Si16": [1.55, 0.97, 1.51], "Si15": [-0.99, -1.6, 1.47], "Si5": [-1.75, 1.67, 0.16], "O123": [-2.22, 1.95, -1.37], "Si23": [-2.28, -0.41, 3.04], "Si22": [0.38, 2.34, 3.02], "Si7": [-2.7, -2.72, 0.24], "Si1": [2.83, 2.63, 0.39], "Si13": [-0.98, 3.52, 1.52], "O121": [2.44, -2.98, -1.07], "Si12": [-3.5, 1.02, 1.68], "O118": [-3.81, -1.59, -0.18], "Si24": [0.34, -3.05, 2.81], "Si19": [3.05, -0.33, 2.83], "O119": [3.4, 2.33, -1.18], "Al160": [-2.43, 1.76, -3.08]}, "PBEsol's initial-state changes of the near atoms' lines, with no hole, eV": {"Si8 2p": -0.95, "Si16 2p": -0.44, "Si15 2p": -0.42, "Si5 2p": -0.48, "O123 1s": -0.43, "Si23 2p": -0.38, "Si22 2p": -0.38, "Si7 2p": -0.35, "Si1 2p": -0.34, "Si13 2p": -0.34, "O121 1s": -0.22, "Si12 2p": -0.35, "O118 1s": -0.32, "Si24 2p": -0.29, "Si19 2p": -0.3, "O119 1s": -0.3, "Al160 2p": -0.2}}], "agreement_of_the_functionals_on_the_changes": {"margin": 0.1, "all methods": {"on_each_atom's_sign": {"agree": 2, "disagree": 0, "too_close_to_tell": 1}, "on_each_pair's_order": {"agree": 3, "disagree": 0}}, "r²SCAN against HSE06": {"on_each_atom's_sign": {"agree": 2, "disagree": 0, "too_close_to_tell": 1}, "on_each_pair's_order": {"agree": 3, "disagree": 0}, "mean_difference": 0.01, "mean_absolute_difference_as_percent_of_the_mean_size": 3.5, "mean_absolute_difference_in_changes_between_atoms_as_percent_of_their_mean_size": 3.5}, "PBEsol against HSE06": {"on_each_atom's_sign": {"agree": 2, "disagree": 0, "too_close_to_tell": 1}, "on_each_pair's_order": {"agree": 3, "disagree": 0}, "mean_difference": 0.1, "mean_absolute_difference_as_percent_of_the_mean_size": 18.1, "mean_absolute_difference_in_changes_between_atoms_as_percent_of_their_mean_size": 18.9}}, "median minutes for one hole on 32 CPUs, with each functional starting from the last one's orbitals": {"PBEsol": 3.6, "r²SCAN": 4.5, "HSE06": 21.1}, "run_times": ["single points of the ground state in VASP, in PBEsol, then r²SCAN, then HSE06, 4 runs (254 to 255 atoms): 1,375 to 3,297 s each on 32 vCPUs (AMD EPYC, Intel Xeon).", "single points with a core hole in VASP, in PBEsol, then r²SCAN, then HSE06, 10 runs (254 to 255 atoms): 1,284 to 3,868 s each on 32 vCPUs (AMD EPYC, Intel Xeon).", "single points with a core hole in VASP, in PBEsol, then r²SCAN, 2 runs (254 atoms): 793 to 1,134 s each on 32 vCPUs (AMD EPYC)."]}